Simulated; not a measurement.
{"material": "amorphous SiO₂/largely crystalline HfO₂ with an oxide layer of 50% Ca and 50% V", "family": "dipole layers between amorphous silica and largely crystalline hafnia", "design": {"dopant": "V", "codopant": "Ca", "share": 50}, "added_cations_1e14_per_cm2": {"Ca": 3.63, "V": 3.63}, "method": "Learned potentials made this structure. NEP89 quenched the two films, and PET-MAD relaxed them, and then, with every mass set to 25 u, melted the middle of the stack at 5000 K, held it at 3200 K for 4.5 ps, cooled it to 1400 K in 9 ps and then to 100 K, and relaxed it. r²SCAN at 500 eV (PAW, Γ point, dipole correction) then relaxed it for up to 12 steps, towards 0.12 eV/Å. Atoms tagged 0 stayed where the potentials put them, and those tagged 2 moved as one body. The undoped stacks' and crystalline oxides' values were calculated beforehand in the DFT code, with the same PAW files. A threshold shift is the vacuum step of a blank, which is the same stack with a layer of HfO₂, less this stack's.", "check_against_measurements": "This method missed its check: for six elements, differences between mean shifts were 0.32 V off, where 0.25 was allowed and predicting no change gives 0.44. That supports a large change's direction, and not its size. The other quantities are unchecked. No measured shift was compared for Ca. No measured shift was compared for V.", "limits": "There is no silicon channel, gate metal or fixed charge, and the layer was put at the interface by hand. The potentials have no explicit long-range electrostatics. PET-MAD's energies favour large dipoles more than r²SCAN's do, so it probably exaggerates differences between layers. The slab's free faces can set its gap. The melt's height is fixed by an assumed volume for each oxide, which the added thickness mostly repeats.", "note": "This is one small glass. Its step scatters from glass to glass by 0.6 to 1.2 V, depending on the layer, so only the mean of many is a prediction. A state's shares are as the DFT code divides it among the atoms, and another division would give other shares.", "zero_of_the_shifts": "The blank only adds HfO₂ to HfO₂, which should shift nothing, yet its vacuum step lies 0.26 ± 0.05 V from that of the stack with no layer, for an unknown cause. So the zero of these shifts is unsure by about that much, and those from the blank were mostly more negative than the measured ones.", "threshold_shift_of_all_cells_V": {"mean": -0.454, "standard_error": 0.074, "cells": 126, "mean_from_the_stack_with_no_layer": -0.197}, "r2SCAN": {"vacuum_step_hafnia_less_silica_eV": -0.841, "slab_gap_eV": 2.614, "highest_filled_state_shares": {"Si": 0.0, "O": 0.96, "Hf": 0.04, "Ca": 0.0, "V": 0.0}, "lowest_empty_state_shares": {"Si": 0.0, "O": 0.26, "Hf": 0.03, "Ca": 0.01, "V": 0.7}, "threshold_shift_V": -1.076, "largest_force_left_eV_per_angstrom": 0.114, "dopants": {"Ca": {"effective_coordination_number": 4.38, "oxygen_bond_angstrom": 2.307, "share_of_its_oxygens_on_Si": 0.18, "share_of_its_oxygens_on_Hf": 0.71}, "V": {"effective_coordination_number": 3.98, "oxygen_bond_angstrom": 1.727, "share_of_its_oxygens_on_Si": 0.18, "share_of_its_oxygens_on_Hf": 0.65}}, "Si_O_Si_bridges": 45, "oxygens_on_one_Si": 6, "O_O_bonds": 0}, "structure_from_the_learned_potentials": {"cell_angstrom": [10.5, 10.5, 29.0], "elements": "Si Si O O Si O Si O O O O O Si O O O Si O O O O Si O O Si O O O O O Si O O O O O O Si O O Si O O O Si O O O O O O Si O Si O O O Si O Si Si O Si Si Si Si Si O Si O Si O O O O Hf O Hf O O Hf O O Hf Hf Hf O Hf Hf O Hf O O O O O O O O Hf Hf O O O Hf Hf O Hf O O O O O Hf O O Hf Hf O O O Hf O O O O O Hf O O O Hf Hf O O O O Hf Hf Hf O O O O Ca O O Ca O O O O V O V Ca O O O O V V O Ca O O", "tags": "1110110010101001010011110011100110001110111001110010000001111010000001102221222211111211211112222121222122122211211222111121112111222122112121211111111111111111111111", "positions_angstrom": [[9.171, 8.317, 11.278], [9.246, 4.132, 11.436], [9.504, 7.536, 9.899], [8.092, 8.083, 7.618], [0.091, 2.565, 8.979], [7.659, 8.896, 11.215], [3.524, 4.917, 7.644], [3.116, 3.634, 6.7], [4.888, 6.055, 13.935], [4.098, 6.416, 5.152], [4.146, 3.104, 11.315], [0.769, 2.7, 5.723], [1.834, 1.431, 13.56], [2.774, 8.664, 6.122], [2.64, 6.227, 7.285], [7.536, 1.662, 9.685], [5.498, 5.743, 5.784], [10.16, 3.673, 10.111], [1.29, 6.825, 5.196], [4.812, 10.078, 5.716], [2.86, 7.267, 12.628], [4.54, 4.386, 10.432], [8.252, 5.405, 11.108], [3.659, 0.523, 10.766], [6.309, 0.128, 5.91], [5.06, 5.32, 7.291], [5.38, 8.022, 12.207], [4.471, 5.643, 11.404], [3.485, 4.547, 9.212], [6.863, 2.955, 7.354], [2.055, 2.389, 6.679], [5.084, 1.615, 9.019], [1.524, 0.396, 14.794], [10.346, 6.828, 7.537], [1.585, 2.335, 8.237], [8.13, 5.674, 8.632], [10.342, 9.433, 11.289], [7.49, 1.691, 11.327], [5.985, 1.331, 11.939], [6.619, 6.899, 5.728], [10.23, 0.541, 11.296], [10.388, 1.154, 9.789], [6.371, 6.972, 10.005], [3.594, 10.123, 8.151], [2.75, 7.057, 5.891], [8.022, 3.113, 11.83], [6.081, 4.351, 9.874], [5.476, 9.454, 9.872], [6.418, 1.572, 5.151], [9.166, 7.465, 5.296], [8.705, 0.752, 11.851], [3.431, 10.082, 6.545], [10.021, 4.987, 5.786], [7.791, 7.989, 6.011], [2.642, 0.963, 6.181], [6.151, 4.342, 5.177], [6.517, 0.387, 7.495], [4.328, 6.77, 12.545], [9.346, 7.404, 12.596], [4.456, 0.14, 9.406], [4.333, 1.583, 11.804], [9.66, 3.036, 7.706], [7.168, 5.563, 9.921], [9.029, 7.041, 8.458], [10.364, 6.546, 5.926], [6.956, 3.012, 5.72], [6.589, 1.735, 8.381], [8.534, 3.008, 5.324], [9.867, 3.431, 6.131], [0.885, 1.108, 12.274], [6.19, 8.356, 10.817], [7.341, 9.453, 5.458], [5.963, 7.451, 23.843], [8.356, 9.2, 21.836], [3.156, 0.45, 23.79], [5.527, 4.007, 18.475], [5.634, 2.201, 22.032], [9.772, 0.447, 22.321], [5.963, 0.451, 23.843], [3.106, 9.202, 21.833], [0.121, 7.415, 18.328], [9.442, 2.4, 18.142], [1.726, 3.702, 19.522], [2.993, 2.144, 19.758], [0.11, 4.097, 18.351], [7.107, 9.2, 23.42], [1.738, 7.75, 19.605], [8.162, 2.2, 19.681], [4.521, 7.451, 22.316], [5.646, 4.3, 16.185], [3.019, 9.308, 19.707], [5.866, 0.486, 16.217], [8.878, 0.17, 16.318], [5.634, 5.7, 22.031], [3.105, 2.202, 21.834], [0.714, 0.447, 23.846], [3.105, 5.704, 21.834], [5.51, 7.161, 16.302], [8.404, 3.952, 23.795], [8.066, 5.708, 19.758], [1.859, 5.698, 23.421], [5.963, 3.952, 23.845], [0.384, 9.199, 22.033], [1.25, 8.964, 17.029], [7.108, 5.7, 23.421], [1.858, 2.198, 23.421], [1.908, 0.482, 19.278], [7.108, 2.2, 23.421], [0.713, 3.949, 23.849], [3.154, 3.95, 23.789], [4.183, 5.721, 18.246], [4.222, 7.436, 20.151], [8.355, 2.202, 21.837], [5.501, 7.383, 18.463], [10.442, 5.595, 14.814], [3.155, 7.451, 23.792], [9.771, 7.448, 22.321], [4.522, 3.952, 22.317], [3.168, 8.717, 15.078], [6.686, 5.703, 18.243], [6.95, 7.551, 19.922], [2.799, 5.754, 19.63], [0.383, 5.698, 22.034], [6.953, 3.928, 19.976], [9.498, 3.992, 20.187], [9.536, 7.393, 20.15], [0.383, 2.199, 22.036], [5.483, 0.597, 18.131], [4.226, 3.97, 20.155], [4.298, 0.478, 20.218], [0.715, 7.448, 23.846], [1.86, 9.197, 23.42], [9.771, 3.948, 22.322], [6.982, 8.97, 17.762], [8.404, 7.451, 23.796], [8.404, 0.449, 23.794], [9.457, 9.189, 18.32], [8.133, 9.28, 19.792], [4.523, 0.452, 22.318], [9.091, 7.087, 14.595], [5.633, 9.201, 22.03], [9.411, 0.496, 20.227], [8.355, 5.703, 21.836], [1.491, 2.936, 14.039], [0.978, 6.373, 12.79], [6.949, 0.408, 19.577], [10.288, 4.447, 12.578], [7.527, 2.063, 15.96], [4.389, 9.238, 18.204], [7.492, 5.853, 14.841], [3.446, 1.357, 13.158], [6.747, 2.364, 18.035], [1.615, 9.163, 15.34], [0.583, 3.581, 16.422], [0.096, 3.81, 14.785], [5.352, 9.164, 15.061], [9.418, 7.667, 16.508], [0.525, 8.203, 14.451], [7.705, 8.658, 15.032], [9.373, 5.697, 18.207], [5.865, 5.77, 15.365], [8.316, 9.122, 16.616], [1.372, 5.784, 18.164], [0.145, 0.508, 17.885], [4.194, 2.222, 18.159], [9.163, 3.032, 14.723]]}, "structure_after_r2SCAN": {"cell_angstrom": [10.5, 10.5, 29.0], "elements": "Si Si O O Si O Si O O O O O Si O O O Si O O O O Si O O Si O O O O O Si O O O O O O Si O O Si O O O Si O O O O O O Si O Si O O O Si O Si Si O Si Si Si Si Si O Si O Si O O O O Hf O Hf O O Hf O O Hf Hf Hf O Hf Hf O Hf O O O O O O O O Hf Hf O O O Hf Hf O Hf O O O O O Hf O O Hf Hf O O O Hf O O O O O Hf O O O Hf Hf O O O O Hf Hf Hf O O O O Ca O O Ca O O O O V O V Ca O O O O V V O Ca O O", "tags": "1110110010101001010011110011100110001110111001110010000001111010000001102221222211111211211112222121222122122211211222111121112111222122112121211111111111111111111111", "positions_angstrom": [[9.201, 8.464, 11.19], [9.321, 4.253, 11.407], [9.536, 7.593, 9.87], [8.092, 8.083, 7.618], [0.108, 2.627, 8.975], [7.702, 9.049, 11.06], [3.524, 4.917, 7.644], [3.116, 3.634, 6.7], [4.923, 6.26, 13.831], [4.098, 6.416, 5.152], [4.153, 3.2, 11.315], [0.769, 2.7, 5.723], [1.853, 1.7, 13.511], [2.774, 8.664, 6.122], [2.64, 6.227, 7.285], [7.528, 1.696, 9.691], [5.498, 5.743, 5.784], [10.221, 3.777, 10.079], [1.29, 6.825, 5.196], [4.812, 10.078, 5.716], [2.892, 7.543, 12.587], [4.518, 4.498, 10.446], [8.276, 5.49, 11.109], [3.722, 0.578, 10.784], [6.309, 0.128, 5.91], [5.06, 5.32, 7.291], [5.428, 8.166, 12.101], [4.376, 5.796, 11.354], [3.47, 4.582, 9.214], [6.863, 2.955, 7.354], [2.055, 2.389, 6.679], [5.07, 1.663, 8.981], [1.452, 0.75, 14.783], [10.346, 6.828, 7.537], [1.585, 2.335, 8.237], [8.13, 5.674, 8.632], [10.402, 9.55, 11.222], [7.538, 1.773, 11.328], [6.024, 1.451, 11.956], [6.619, 6.899, 5.728], [10.26, 0.652, 11.303], [10.361, 1.245, 9.794], [6.418, 7.048, 9.968], [3.594, 10.123, 8.151], [2.75, 7.057, 5.891], [8.13, 3.188, 11.799], [6.068, 4.439, 9.931], [5.518, 9.533, 9.77], [6.418, 1.572, 5.151], [9.166, 7.465, 5.296], [8.733, 0.817, 11.875], [3.431, 10.082, 6.545], [10.021, 4.987, 5.786], [7.791, 7.989, 6.011], [2.642, 0.963, 6.181], [6.151, 4.342, 5.177], [6.517, 0.387, 7.495], [4.331, 6.974, 12.467], [9.336, 7.604, 12.538], [4.452, 0.194, 9.387], [4.367, 1.686, 11.798], [9.66, 3.036, 7.706], [7.18, 5.62, 9.934], [9.029, 7.041, 8.458], [10.364, 6.546, 5.926], [6.956, 3.012, 5.72], [6.589, 1.735, 8.381], [8.534, 3.008, 5.324], [9.867, 3.431, 6.131], [0.908, 1.288, 12.244], [6.24, 8.461, 10.724], [7.341, 9.453, 5.458], [5.869, 8.133, 23.641], [8.261, 9.882, 21.634], [3.062, 1.132, 23.589], [5.459, 4.649, 18.333], [5.54, 2.883, 21.83], [9.678, 1.129, 22.119], [5.868, 1.133, 23.642], [3.012, 9.884, 21.632], [0.086, 8.052, 18.178], [9.365, 3.04, 17.935], [1.647, 4.358, 19.351], [2.893, 2.789, 19.556], [0.055, 4.729, 18.167], [7.013, 9.882, 23.219], [1.682, 8.374, 19.468], [8.102, 2.832, 19.486], [4.427, 8.133, 22.115], [5.617, 4.788, 16.112], [2.945, 9.954, 19.487], [5.785, 1.134, 16.049], [8.77, 0.781, 16.046], [5.54, 6.382, 21.829], [3.011, 2.884, 21.632], [0.62, 1.129, 23.645], [3.011, 6.386, 21.632], [5.478, 7.704, 16.078], [8.31, 4.634, 23.593], [8.0, 6.358, 19.553], [1.765, 6.38, 23.22], [5.869, 4.634, 23.643], [0.29, 9.881, 21.832], [1.326, 9.41, 16.913], [7.014, 6.382, 23.22], [1.764, 2.88, 23.22], [1.845, 1.132, 18.982], [7.014, 2.882, 23.22], [0.619, 4.631, 23.648], [3.06, 4.632, 23.588], [4.125, 6.374, 18.056], [4.164, 8.109, 19.944], [8.261, 2.884, 21.635], [5.446, 8.03, 18.26], [10.428, 5.925, 14.705], [3.061, 8.133, 23.591], [9.677, 8.13, 22.12], [4.428, 4.634, 22.115], [3.241, 9.17, 14.933], [6.632, 6.342, 18.045], [6.893, 8.221, 19.697], [2.742, 6.404, 19.44], [0.289, 6.38, 21.833], [6.89, 4.587, 19.804], [9.434, 4.647, 19.98], [9.459, 8.081, 19.949], [0.288, 2.881, 21.835], [5.391, 1.266, 17.958], [4.134, 4.638, 19.971], [4.203, 1.138, 20.007], [0.621, 8.13, 23.644], [1.766, 9.879, 23.219], [9.677, 4.63, 22.12], [6.965, 9.551, 17.485], [8.31, 8.133, 23.594], [8.31, 1.131, 23.592], [9.456, 9.889, 18.077], [8.119, 9.936, 19.571], [4.428, 1.134, 22.117], [9.12, 7.476, 14.545], [5.539, 9.883, 21.829], [9.329, 1.163, 20.036], [8.261, 6.385, 21.635], [1.575, 3.231, 13.932], [0.994, 6.652, 12.684], [6.88, 1.006, 19.353], [10.379, 4.646, 12.513], [7.403, 2.734, 15.812], [4.346, 9.88, 17.996], [7.521, 6.26, 14.807], [3.462, 1.493, 13.148], [6.674, 2.989, 17.9], [1.668, 9.503, 15.223], [0.698, 3.984, 16.321], [0.176, 4.148, 14.677], [5.399, 9.763, 14.928], [9.458, 8.262, 16.351], [0.616, 8.506, 14.319], [7.739, 9.12, 14.834], [9.323, 6.328, 18.012], [5.874, 6.24, 15.286], [8.319, 9.711, 16.394], [1.319, 6.42, 17.97], [0.15, 1.211, 17.448], [4.122, 2.897, 17.983], [9.256, 3.356, 14.662]]}, "run_times": ["melt and quench of 2 cells with the learned potential PET-MAD, 64 runs (166 atoms): 2,355 to 5,177 s each on 4 vCPUs (AMD EPYC, Intel Xeon).", "r²SCAN relaxation, 128 runs (166 atoms): 123 to 894 s each on 16 vCPUs (AMD EPYC, Intel Xeon).", "HSE06 single point, 4 runs (166 atoms): 862 to 1,132 s each on 16 vCPUs (Intel Xeon)."]}